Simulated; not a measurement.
{"formula": "AlTi4Se8", "space_group": "F-43m", "property": "magnetic moments under pressure", "method": {"name": "r²SCAN, from cells of slightly less and more volume with the shape and atoms relaxed, at 0 K", "program": "dft", "known_error": "In our tests of r²SCAN on three strongly magnetic metals, the net moment's fall with pressure was within 12% of the measured one in two of them, but three times too small in YFe₂, and in 29 crystals whose d ln m/d ln V was 1 or more, another meta-GGA found no magnetic order in half, and typically differed by a factor of two in the rest."}, "notes": ["The remaining notes are on the crystal's structure and ground state.", "r²SCAN can give a metal moments that are too large, or that the real one lacks, and can choose the wrong order."], "caution": "Some of these results are doubtful; see the notes after them.", "values": {"log_moment_slope_with_log_volume": 0.65, "hydrostatic_bulk_modulus_GPa": 59.4}, "structure": {"cell": {"a": 10.492}, "sites": [["Al", "4a", 0, 0, 0], ["Ti", "16e", 0.3895, 0.3895, 0.3895], ["Se", "16e", 0.1326, 0.1326, 0.1326], ["Se", "16e", 0.6266, 0.6266, 0.6266]], "relaxed_in": "r²SCAN", "starting_structure": "a calculated one, made by putting other elements into a structure from the Materials Project or the Crystallography Open Database and relaxing it with the learned potential PET-OMat"}, "ground_state": {"method": "r²SCAN", "program": "dft", "energy_above_hull_meV_per_atom": 0, "magnetic_order": "antiferromagnetic"}, "notes_on_the_results": {"notes": ["With 2% less and more volume (steps of 0.02 in ln V), and the shape and atoms relaxed, in the same magnetic order, the pressure changes by +1.24 and −1.13 GPa, which is a bulk modulus of 59.4 GPa.", "The integral of the spin density's size, which is 0.26 μB per atom, changes by −1.36% when squeezed and by +1.23% when stretched, so d ln m/d ln V is 0.65.", "Its elastic constants didn't settle whether the structure is mechanically stable, and these results are for it with its symmetry kept.", "The remaining notes are on the crystal's structure and ground state.", "The ground state's bands, in r²SCAN, touch or overlap only slightly, and that functional can close a real gap."]}, "run_times": {"this_property": ["r²SCAN relaxation in a fixed cell, 5 runs (26 atoms, 150 k-points, spin-polarised): from 45 s (1 step) to 1.9 min (4 steps) on 16 vCPUs (AMD EPYC), summing to 7.2 min."]}}